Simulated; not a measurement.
{"material": "ErPt₃ on AlN(0001)", "family": "contacts to nitride semiconductors", "design": {"semiconductor": "AlN", "face": "(0001)", "contact": "ErPt3"}, "name": "ErPt₃ on AlN(0001)", "semiconductor": "AlN", "semiconductor_face": "(0001)", "contact": "ErPt3", "contact_structure": "relaxed from COD 1524324", "contact_space_group": "Pm-3m", "spin": "none, so any magnetic order is left out", "terminating_element": null, "segregated_element": null, "method": "Periodic cells of alternating semiconductor and contact, each with two interfaces and its own orientation of the contact, which takes the strain. The learned potential PET-MAD chose each cell's endings and arrangement. Our DFT code then relaxed all but the semiconductor's middle in r²SCAN (PAW, 480 eV). A barrier joins r²SCAN's Fermi level to the bulk's HSE06 band edges through the electrostatic potential in that middle, with spin–orbit coupling in the valence edge. It is the named face's, and the interface energy is the mean of that face's and the opposite one's. The interface energy is against the bulk semiconductor and the strained contact, whose strain energy is the learned potential's, at the chemical potentials given, which are in the middle of any range that is left free, and against the pure element for any added atoms. That with no reservoir has each cell at the potentials that favour it least, of those that the two crystals allow. A relaxation has settled once its forces are under 0.12 eV/Å and the next step promises under 0.03 eV, or once they are under 0.35 eV/Å and two steps have gained under 0.03 eV.", "check_against_measurements": {"summary": "This method failed its comparison with measurements on such contacts. Against published electron barriers of 13 contacts on GaN and AlN, it was 1.16 eV off (root mean square), though studies of n-type and p-type layers differ by more than that among themselves. Within one study, the difference between two contacts was 1.00 eV off, which is worse than the 0.42 eV of predicting none. AlGaN₂, BN, most compounds and interface energies are unchecked. That comparison came before the search was made to favour stoichiometric faces, and a rerun of most of its cases was still worse than predicting none. The calculated gaps of GaN and AlN are 3.15 and 5.61 eV, against a measured 3.43 (Liu et al., MRS Proceedings) and 6.02 (Physical Review B 82, 075208, 2010). So these values are this method's, and aren't known to be a real contact's.", "properties": {}}, "known_limit": "Where our DFT code holds a lanthanide's 4f shell in the core, it uses pslibrary's PAW files with an added f projector. That projector was set by agreement with VASP, so a repeat in VASP isn't wholly independent.", "notes": ["on this polar face the barrier is rough, as the potential's slope in the semiconductor's middle is followed in a straight line to the face", "the 4f electrons of Er are held in the core, as for a trivalent atom", "every interface is clean and at 0 K; the search lets the outer 3 to 4 Å of each crystal mix, which for a reactive metal can take up most or all of the contact, as that may be only 11 Å thick", "the search is short and can miss the lowest arrangement, and the barriers have no image lowering or band bending", "the k-mesh is shifted to leave out the zone's centre, so states at a band's very edge aren't sampled; a negative barrier means that the Fermi level lies in the band, and its size is rough", "VASP supplied the band edges' small steps from the k-mesh to the true extrema, and the spin–orbit shift", "the learned potential was given Y in place of Er", "in choosing the cells, any more or less N than a stoichiometric face has was priced at whichever end of the semiconductor's range of chemical potentials favours it least", "the search could add or remove outer atoms, so the element that meets the contact needn't be the one that usually ends this face"], "electron_barrier_eV": 3.13, "hole_barrier_eV": 2.48, "hse06_band_gap_eV": 5.61, "interface_energy_J_per_m2": 1.6, "interface_energy_with_no_reservoir_J_per_m2": 2.18, "values_are": "means over the cells", "cells_without_a_result": 0, "barrier_standard_error_eV": 0.19, "barrier_standard_error_is": "from the 0.27 eV by which such a contact's cells usually scatter", "chemical_potentials_against_the_elements_eV": {"Al": -1.63, "N": -1.63, "Er": -2.31, "Pt": -0.77}, "cells": [{"contact_face": "(110)", "contact_strains_percent": [1.8, -6.5], "area_angstrom2": 66.8, "formula": "Al72Er15N72Pt36", "electron_barrier_eV": 3.1, "hole_barrier_eV": 2.5, "interface_energy_J_per_m2": 1.67, "rough_electron_barrier_at_the_opposite_face_eV": 2.45, "k_mesh": [6, 2, 1], "largest_force_eV_per_angstrom": 0.028, "relaxation_settled": true, "thickest_mixed_layer_angstrom": 0.0, "contact_atoms": 51, "contact_atoms_over_3.6_angstrom_from_the_semiconductors": 36, "structure_from_the_learned_potential": {"lattice_angstrom": [[0.0, 5.38, 0.0], [-12.424, 0.0, 0.0], [-1.805, 1.154, 36.821]], "species": ["Pt", "Pt", "Pt", "Er", "Er", "Er", "Pt", "Pt", "Pt", "Pt", "Pt", "Er", "Er", "Er", "Pt", "Er", "Er", "N", "N", "N", "N", "N", "N", "N", "N", "Al", "Al", "Al", "Al", "Al", "Al", "Al", "Al", "N", "N", "N", "N", "N", "N", "N", "N", "Al", "Al", "Al", "Al", "Al", "Al", "Al", "Al", "N", "N", "N", "N", "N", "N", "N", "N", "Al", "Al", "Al", "Al", "Al", "Al", "Al", "Al", "N", "N", "N", "N", "N", "N", "N", "N", "Al", "Al", "Al", "Al", "Al", "Al", "Al", "Al", "N", "N", "N", "N", "N", "N", "N", "N", "Al", "Al", "Al", "Al", "Al", "Al", "Al", "Al", "N", "N", "N", "N", "N", "N", "N", "N", "Al", "Al", "Al", "Al", "Al", "Al", "Al", "Al", "N", "N", "N", "N", "N", "N", "N", "N", "Al", "Al", "Al", "Al", "Al", "Al", "Al", "Al", "N", "N", "N", "N", "N", "N", "N", "N", "Al", "Al", "Al", "Al", "Al", "Al", "Al", "Al", "N", "N", "N", "N", "N", "N", "N", "N", "Al", "Al", "Al", "Al", "Al", "Al", "Al", "Al", "Pt", "Pt", "Pt", "Pt", "Pt", "Pt", "Pt", "Pt", "Pt", "Er", "Pt", "Pt", "Er", "Er", "Er", "Pt", "Pt", "Pt", "Pt", "Pt", "Pt", "Pt", "Er", "Er", "Er", "Pt", "Pt", "Pt", "Pt", "Pt", "Pt", "Pt", "Pt", "Pt"], "cartesian_positions_angstrom": [[-10.353, 3.41, -15.665], [-2.113, 3.389, -15.816], [-6.188, 3.426, -15.727], [-6.192, 0.736, -15.59], [-1.925, 0.673, -15.409], [-10.548, 0.69, -15.396], [-0.042, 2.409, -14.264], [-8.325, 2.156, -14.242], [-4.091, 2.152, -14.255], [-4.112, 4.717, -14.208], [-8.305, 4.727, -14.196], [-6.221, 3.481, -12.701], [-1.885, 3.526, -12.585], [-10.571, 3.53, -12.582], [-0.019, 0.419, -12.458], [-8.083, 0.826, -11.891], [-4.35, 0.823, -11.897], [-6.213, 5.325, -10.483], [-7.749, 2.613, -10.336], [-4.675, 2.611, -10.345], [-1.594, 2.761, -10.35], [-10.831, 2.762, -10.347], [-12.424, 0.021, -10.3], [-3.132, 0.005, -10.23], [-9.296, 0.006, -10.22], [-12.424, 1.857, -9.825], [-1.541, 4.525, -9.663], [-10.885, 4.525, -9.659], [-4.649, 4.379, -9.651], [-7.776, 4.381, -9.648], [-6.212, 1.757, -9.633], [-3.031, 1.83, -9.604], [-9.394, 1.832, -9.599], [-12.424, 1.815, -7.847], [-4.676, 4.456, -7.783], [-7.748, 4.457, -7.78], [-6.211, 1.757, -7.77], [-1.547, 4.498, -7.773], [-10.877, 4.499, -7.769], [-3.101, 1.804, -7.747], [-9.324, 1.805, -7.743], [-0.001, 0.036, -7.187], [-1.527, 2.704, -7.177], [-10.898, 2.704, -7.174], [-9.321, 5.374, -7.174], [-3.104, 5.374, -7.176], [-6.212, 5.352, -7.145], [-4.659, 2.671, -7.146], [-7.764, 2.672, -7.144], [-9.312, -0.004, -5.284], [-10.876, 2.692, -5.282], [-6.211, 5.373, -5.27], [-7.76, 2.685, -5.27], [-3.112, 5.376, -5.285], [-4.663, 2.684, -5.271], [-0.001, 0.012, -5.288], [-1.549, 2.692, -5.284], [-10.875, 4.486, -4.68], [-0.001, 1.797, -4.671], [-7.768, 4.479, -4.667], [-9.324, 1.791, -4.677], [-4.656, 4.479, -4.667], [-6.212, 1.788, -4.663], [-1.55, 4.486, -4.68], [-3.1, 1.791, -4.677], [-10.871, 4.483, -2.781], [0.0, 1.793, -2.781], [-7.765, 4.483, -2.781], [-9.318, 1.793, -2.781], [-4.659, 4.483, -2.781], [-6.212, 1.793, -2.781], [-1.553, 4.483, -2.781], [-3.106, 1.793, -2.781], [-9.318, 0.0, -2.193], [-10.871, 2.69, -2.193], [-6.212, 5.38, -2.193], [-7.765, 2.69, -2.193], [-3.106, 5.38, -2.193], [-4.659, 2.69, -2.193], [0.0, 0.0, -2.193], [-1.553, 2.69, -2.193], [-9.318, 0.0, -0.294], [-10.871, 2.69, -0.294], [-6.212, 5.38, -0.294], [-7.765, 2.69, -0.294], [-3.106, 5.38, -0.294], [-4.659, 2.69, -0.294], [0.0, 0.0, -0.294], [-1.553, 2.69, -0.294], [-10.871, 4.483, 0.294], [0.0, 1.793, 0.294], [-7.765, 4.483, 0.294], [-9.318, 1.793, 0.294], [-4.659, 4.483, 0.294], [-6.212, 1.793, 0.294], [-1.553, 4.483, 0.294], [-3.106, 1.793, 0.294], [-10.871, 4.483, 2.193], [0.0, 1.793, 2.193], [-7.765, 4.483, 2.193], [-9.318, 1.793, 2.193], [-4.659, 4.483, 2.193], [-6.212, 1.793, 2.193], [-1.553, 4.483, 2.193], [-3.106, 1.793, 2.193], [-9.318, 0.0, 2.781], [-10.871, 2.69, 2.781], [-6.212, 5.38, 2.781], [-7.765, 2.69, 2.781], [-3.106, 5.38, 2.781], [-4.659, 2.69, 2.781], [0.0, 0.0, 2.781], [-1.553, 2.69, 2.781], [-9.317, -0.001, 4.685], [-10.872, 2.69, 4.682], [-6.209, 5.381, 4.684], [-7.762, 2.69, 4.688], [-3.106, 5.38, 4.684], [-4.66, 2.69, 4.69], [-0.002, 0.0, 4.682], [-1.554, 2.69, 4.682], [-10.874, 4.483, 5.266], [-0.002, 1.793, 5.268], [-7.761, 4.486, 5.266], [-9.32, 1.794, 5.264], [-4.657, 4.486, 5.271], [-6.211, 1.79, 5.274], [-1.553, 4.482, 5.269], [-3.104, 1.793, 5.27], [-10.873, 4.485, 7.17], [-9.321, 1.798, 7.168], [-0.004, 1.795, 7.171], [-1.551, 4.482, 7.174], [-7.758, 4.49, 7.176], [-3.104, 1.792, 7.178], [-4.656, 4.49, 7.182], [-6.212, 1.784, 7.191], [-7.77, 2.696, 7.734], [-9.321, 0.003, 7.737], [-4.654, 2.695, 7.743], [-10.879, 2.692, 7.75], [-0.002, 0.004, 7.757], [-1.552, 2.692, 7.759], [-3.095, 5.38, 7.758], [-6.206, 5.37, 7.776], [-9.32, 0.006, 9.646], [-7.769, 2.705, 9.648], [-10.88, 2.691, 9.66], [-4.667, 2.7, 9.651], [-0.002, 0.005, 9.664], [-1.567, 2.688, 9.676], [-3.078, 5.375, 9.683], [-6.196, 5.352, 9.736], [-6.221, 1.796, 10.241], [-9.32, 1.797, 10.254], [-10.878, 4.488, 10.277], [-7.79, 4.498, 10.29], [-3.118, 1.802, 10.295], [-1.528, 4.479, 10.316], [-0.02, 1.792, 10.326], [-4.609, 4.48, 10.317], [-10.922, 1.901, 12.482], [-8.465, 3.244, 12.509], [-3.675, 3.232, 12.496], [-8.449, 0.573, 12.521], [-3.721, 0.559, 12.519], [-0.864, 3.3, 12.608], [-0.925, 0.606, 12.626], [-6.068, 1.921, 12.717], [-10.898, 4.602, 12.768], [-6.02, 4.588, 13.83], [-2.437, 4.555, 14.537], [-9.101, 4.555, 14.787], [-12.156, 1.851, 15.037], [-3.723, 1.866, 15.091], [-8.15, 1.868, 15.139], [-12.153, 4.543, 15.338], [-10.166, 0.539, 16.795], [-1.747, 0.534, 16.753], [-5.951, 0.548, 16.48], [-10.17, 3.177, 16.793], [-1.746, 3.18, 16.755], [-5.952, 3.199, 16.457], [-12.166, 4.545, 18.29], [-3.934, 4.547, 17.962], [-7.979, 4.554, 18.046], [-12.175, 1.855, 18.331], [-3.869, 1.856, 18.191], [-8.013, 1.863, 18.187], [-10.074, 3.196, 19.71], [-1.857, 3.192, 19.684], [-5.928, 3.191, 19.608], [-10.092, 0.536, 19.728], [-1.85, 0.497, 19.703], [-5.918, 0.536, 19.62]]}, "structure_relaxed_in_r2scan": {"lattice_angstrom": [[0.0, 5.38, 0.0], [-12.424, 0.0, 0.0], [-1.844, 1.218, 36.552]], "species": ["Pt", "Pt", "Pt", "Er", "Er", "Er", "Pt", "Pt", "Pt", "Pt", "Pt", "Er", "Er", "Er", "Pt", "Er", "Er", "N", "N", "N", "N", "N", "N", "N", "N", "Al", "Al", "Al", "Al", "Al", "Al", "Al", "Al", "N", "N", "N", "N", "N", "N", "N", "N", "Al", "Al", "Al", "Al", "Al", "Al", "Al", "Al", "N", "N", "N", "N", "N", "N", "N", "N", "Al", "Al", "Al", "Al", "Al", "Al", "Al", "Al", "N", "N", "N", "N", "N", "N", "N", "N", "Al", "Al", "Al", "Al", "Al", "Al", "Al", "Al", "N", "N", "N", "N", "N", "N", "N", "N", "Al", "Al", "Al", "Al", "Al", "Al", "Al", "Al", "N", "N", "N", "N", "N", "N", "N", "N", "Al", "Al", "Al", "Al", "Al", "Al", "Al", "Al", "N", "N", "N", "N", "N", "N", "N", "N", "Al", "Al", "Al", "Al", "Al", "Al", "Al", "Al", "N", "N", "N", "N", "N", "N", "N", "N", "Al", "Al", "Al", "Al", "Al", "Al", "Al", "Al", "N", "N", "N", "N", "N", "N", "N", "N", "Al", "Al", "Al", "Al", "Al", "Al", "Al", "Al", "Pt", "Pt", "Pt", "Pt", "Pt", "Pt", "Pt", "Pt", "Pt", "Er", "Pt", "Pt", "Er", "Er", "Er", "Pt", "Pt", "Pt", "Pt", "Pt", "Pt", "Pt", "Er", "Er", "Er", "Pt", "Pt", "Pt", "Pt", "Pt", "Pt", "Pt", "Pt", "Pt"], "cartesian_positions_angstrom": [[-10.348, 3.368, -15.535], [-2.08, 3.346, -15.692], [-6.173, 3.386, -15.62], [-6.177, 0.697, -15.465], [-1.927, 0.628, -15.33], [-10.484, 0.647, -15.321], [-0.018, 2.313, -14.169], [-8.288, 2.13, -14.154], [-4.077, 2.123, -14.174], [-4.096, 4.694, -14.11], [-8.285, 4.704, -14.088], [-6.199, 3.466, -12.652], [-1.86, 3.492, -12.569], [-10.561, 3.506, -12.557], [-0.009, 0.329, -12.402], [-8.066, 0.805, -11.871], [-4.352, 0.801, -11.884], [-6.21, 5.321, -10.438], [-7.741, 2.606, -10.284], [-4.683, 2.607, -10.298], [-1.596, 2.771, -10.329], [-10.827, 2.772, -10.324], [-12.424, 0.032, -10.246], [-3.14, 0.012, -10.194], [-9.286, 0.011, -10.187], [-12.424, 1.871, -9.823], [-1.547, 4.535, -9.666], [-10.878, 4.535, -9.659], [-4.653, 4.378, -9.648], [-7.771, 4.377, -9.645], [-6.21, 1.749, -9.619], [-3.041, 1.837, -9.608], [-9.383, 1.837, -9.602], [-12.424, 1.822, -7.829], [-4.676, 4.457, -7.764], [-7.747, 4.458, -7.761], [-6.21, 1.754, -7.743], [-1.55, 4.501, -7.758], [-10.875, 4.501, -7.754], [-3.099, 1.807, -7.734], [-9.325, 1.807, -7.728], [-0.001, 0.039, -7.197], [-1.529, 2.708, -7.18], [-10.896, 2.708, -7.178], [-9.319, 5.376, -7.181], [-3.105, 5.377, -7.184], [-6.211, 5.351, -7.142], [-4.658, 2.672, -7.149], [-7.764, 2.672, -7.149], [-9.312, -0.002, -5.277], [-10.876, 2.694, -5.274], [-6.212, 5.372, -5.259], [-7.761, 2.685, -5.262], [-3.113, 5.378, -5.279], [-4.662, 2.685, -5.263], [-0.001, 0.014, -5.283], [-1.548, 2.695, -5.275], [-10.875, 4.489, -4.688], [-0.001, 1.798, -4.677], [-7.769, 4.479, -4.672], [-9.325, 1.792, -4.683], [-4.655, 4.479, -4.672], [-6.212, 1.788, -4.67], [-1.55, 4.489, -4.688], [-3.099, 1.792, -4.683], [-10.871, 4.483, -2.781], [0.0, 1.793, -2.781], [-7.765, 4.483, -2.781], [-9.318, 1.793, -2.781], [-4.659, 4.483, -2.781], [-6.212, 1.793, -2.781], [-1.553, 4.483, -2.781], [-3.106, 1.793, -2.781], [-9.318, 0.0, -2.193], [-10.871, 2.69, -2.193], [-6.212, 5.38, -2.193], [-7.765, 2.69, -2.193], [-3.106, 5.38, -2.193], [-4.659, 2.69, -2.193], [0.0, 0.0, -2.193], [-1.553, 2.69, -2.193], [-9.318, 0.0, -0.294], [-10.871, 2.69, -0.294], [-6.212, 5.38, -0.294], [-7.765, 2.69, -0.294], [-3.106, 5.38, -0.294], [-4.659, 2.69, -0.294], [0.0, 0.0, -0.294], [-1.553, 2.69, -0.294], [-10.871, 4.483, 0.294], [0.0, 1.793, 0.294], [-7.765, 4.483, 0.294], [-9.318, 1.793, 0.294], [-4.659, 4.483, 0.294], [-6.212, 1.793, 0.294], [-1.553, 4.483, 0.294], [-3.106, 1.793, 0.294], [-10.871, 4.483, 2.193], [0.0, 1.793, 2.193], [-7.765, 4.483, 2.193], [-9.318, 1.793, 2.193], [-4.659, 4.483, 2.193], [-6.212, 1.793, 2.193], [-1.553, 4.483, 2.193], [-3.106, 1.793, 2.193], [-9.318, 0.0, 2.781], [-10.871, 2.69, 2.781], [-6.212, 5.38, 2.781], [-7.765, 2.69, 2.781], [-3.106, 5.38, 2.781], [-4.659, 2.69, 2.781], [0.0, 0.0, 2.781], [-1.553, 2.69, 2.781], [-9.316, -0.002, 4.68], [-10.873, 2.689, 4.675], [-6.21, 5.378, 4.676], [-7.762, 2.688, 4.681], [-3.106, 5.379, 4.678], [-4.66, 2.69, 4.685], [-0.001, -0.0, 4.676], [-1.555, 2.689, 4.676], [-10.874, 4.482, 5.269], [-0.004, 1.793, 5.27], [-7.759, 4.484, 5.27], [-9.32, 1.795, 5.266], [-4.658, 4.486, 5.276], [-6.211, 1.786, 5.276], [-1.553, 4.481, 5.272], [-3.104, 1.791, 5.274], [-10.875, 4.482, 7.165], [-9.321, 1.796, 7.16], [-0.007, 1.794, 7.164], [-1.553, 4.479, 7.167], [-7.754, 4.485, 7.17], [-3.104, 1.79, 7.173], [-4.655, 4.487, 7.177], [-6.213, 1.778, 7.181], [-7.767, 2.69, 7.746], [-9.318, -0.0, 7.738], [-4.658, 2.691, 7.751], [-10.881, 2.684, 7.759], [-0.007, 0.004, 7.764], [-1.553, 2.691, 7.776], [-3.094, 5.378, 7.771], [-6.204, 5.366, 7.794], [-9.318, 0.0, 9.628], [-7.761, 2.69, 9.643], [-10.882, 2.683, 9.654], [-4.677, 2.692, 9.637], [-0.001, 0.005, 9.653], [-1.57, 2.689, 9.677], [-3.073, 5.375, 9.678], [-6.195, 5.348, 9.736], [-6.215, 1.79, 10.27], [-9.317, 1.789, 10.259], [-10.878, 4.484, 10.248], [-7.791, 4.487, 10.288], [-3.127, 1.806, 10.29], [-1.52, 4.481, 10.343], [-0.026, 1.788, 10.354], [-4.604, 4.47, 10.321], [-10.884, 1.921, 12.517], [-8.432, 3.279, 12.513], [-3.676, 3.26, 12.493], [-8.447, 0.6, 12.537], [-3.687, 0.597, 12.533], [-0.811, 3.302, 12.626], [-0.879, 0.619, 12.644], [-6.056, 1.921, 12.725], [-10.821, 4.618, 12.684], [-6.01, 4.606, 13.841], [-2.465, 4.564, 14.484], [-8.992, 4.573, 14.788], [-12.13, 1.874, 15.056], [-3.758, 1.88, 15.079], [-8.116, 1.886, 15.137], [-12.194, 4.564, 15.198], [-10.182, 0.557, 16.703], [-1.772, 0.56, 16.65], [-5.946, 0.564, 16.423], [-10.185, 3.205, 16.7], [-1.77, 3.211, 16.668], [-5.948, 3.216, 16.402], [-12.179, 4.57, 18.168], [-3.942, 4.57, 17.892], [-7.993, 4.568, 17.924], [-12.202, 1.875, 18.199], [-3.873, 1.875, 18.088], [-8.044, 1.874, 18.091], [-10.09, 3.213, 19.564], [-1.863, 3.207, 19.562], [-5.959, 3.211, 19.472], [-10.113, 0.552, 19.601], [-1.855, 0.509, 19.604], [-5.946, 0.555, 19.499]]}}, {"contact_face": "(100)", "contact_strains_percent": [-2.8, -6.5], "area_angstrom2": 75.2, "formula": "Al81Er20N81Pt56", "electron_barrier_eV": 3.15, "hole_barrier_eV": 2.46, "interface_energy_J_per_m2": 1.53, "rough_electron_barrier_at_the_opposite_face_eV": 2.48, "k_mesh": [6, 2, 1], "largest_force_eV_per_angstrom": 0.09, "relaxation_settled": true, "thickest_mixed_layer_angstrom": 0.0, "contact_atoms": 76, "contact_atoms_over_3.6_angstrom_from_the_semiconductors": 60, "structure_from_the_learned_potential": {"lattice_angstrom": [[0.0, 5.38, 0.0], [-13.977, -2.69, 0.0], [2.802, 1.138, 40.224]], "species": ["Pt", "Pt", "Pt", "Pt", "Pt", "Pt", "Pt", "Pt", "Pt", "Pt", "Pt", "Er", "Er", "Er", "Er", "Er", "N", "N", "N", "N", "N", "N", "N", "N", "N", "Al", "Al", "Al", "Al", "Al", "Al", "Al", "Al", "Al", "N", "N", "N", "N", "N", "N", "N", "N", "N", "Al", "Al", "Al", "Al", "Al", "Al", "Al", "Al", "Al", "N", "N", "N", "N", "N", "N", "N", "N", "N", "Al", "Al", "Al", "Al", "Al", "Al", "Al", "Al", "Al", "N", "N", "N", "N", "N", "N", "N", "N", "N", "Al", "Al", "Al", "Al", "Al", "Al", "Al", "Al", "Al", "N", "N", "N", "N", "N", "N", "N", "N", "N", "Al", "Al", "Al", "Al", "Al", "Al", "Al", "Al", "Al", "N", "N", "N", "N", "N", "N", "N", "N", "N", "Al", "Al", "Al", "Al", "Al", "Al", "Al", "Al", "Al", "N", "N", "N", "N", "N", "N", "N", "N", "N", "Al", "Al", "Al", "Al", "Al", "Al", "Al", "Al", "Al", "N", "N", "N", "N", "N", "N", "N", "N", "N", "Al", "Al", "Al", "Al", "Al", "Al", "Al", "Al", "Al", "N", "N", "N", "N", "N", "N", "N", "N", "N", "Al", "Al", "Al", "Al", "Al", "Al", "Al", "Al", "Al", "Pt", "Pt", "Pt", "Pt", "Pt", "Pt", "Pt", "Pt", "Pt", "Pt", "Er", "Er", "Er", "Er", "Er", "Pt", "Pt", "Pt", "Pt", "Pt", "Pt", "Pt", "Pt", "Pt", "Pt", "Pt", "Pt", "Pt", "Pt", "Pt", "Pt", "Pt", "Pt", "Pt", "Pt", "Er", "Er", "Er", "Er", "Er", "Pt", "Pt", "Pt", "Pt", "Pt", "Pt", "Pt", "Pt", "Pt", "Pt", "Pt", "Pt", "Pt", "Pt", "Pt", "Er", "Er", "Er", "Er", "Er"], "cartesian_positions_angstrom": [[-4.874, 2.127, -14.491], [-7.57, 2.124, -14.49], [-4.321, -0.633, -14.309], [-10.215, 2.76, -14.34], [-2.23, 2.761, -14.34], [-12.877, 2.041, -14.365], [-8.125, -0.638, -14.306], [-13.54, -0.65, -14.364], [-1.57, 0.058, -14.274], [-10.873, 0.056, -14.276], [-6.224, 0.657, -12.619], [-3.328, 1.13, -12.243], [-9.118, 1.137, -12.242], [-0.442, 3.673, -12.165], [-12.001, -1.713, -12.159], [-6.216, 3.39, -12.115], [-13.941, 2.616, -10.415], [-12.46, -0.076, -10.412], [-6.213, -0.084, -10.388], [-4.652, 2.676, -10.355], [-7.773, 2.678, -10.353], [-10.859, 2.707, -10.319], [-1.567, 2.709, -10.316], [-3.083, 0.082, -10.208], [-9.343, 0.083, -10.207], [-12.394, 1.722, -9.713], [-6.213, 1.719, -9.717], [-0.032, 1.723, -9.713], [-4.604, 4.482, -9.706], [-7.821, -0.896, -9.706], [-10.85, -0.863, -9.637], [-1.575, 4.518, -9.636], [-3.102, 1.869, -9.559], [-9.322, 1.87, -9.557], [-12.419, 1.771, -7.809], [-0.004, 1.77, -7.808], [-6.212, 1.775, -7.81], [-4.663, -0.901, -7.799], [-7.76, -0.9, -7.799], [-10.88, -0.897, -7.761], [-1.544, 4.484, -7.761], [-3.106, 1.817, -7.71], [-9.317, 1.816, -7.709], [-6.212, -0.007, -7.181], [-12.436, -0.011, -7.175], [-13.964, 2.679, -7.175], [-3.113, -0.001, -7.17], [-9.312, -0.002, -7.17], [-4.68, 2.696, -7.165], [-7.744, 2.696, -7.164], [-1.535, 2.69, -7.154], [-10.889, 2.69, -7.153], [-12.429, -0.002, -5.284], [-9.316, -0.004, -5.28], [-10.88, 2.688, -5.27], [-6.212, -0.0, -5.287], [-7.756, 2.692, -5.276], [-3.108, -0.004, -5.28], [-4.667, 2.692, -5.276], [0.005, -0.002, -5.284], [-1.544, 2.688, -5.271], [0.002, 1.789, -4.67], [-10.872, -0.896, -4.676], [-12.426, 1.789, -4.67], [-7.763, -0.896, -4.674], [-9.317, 1.793, -4.681], [-4.661, 4.483, -4.674], [-6.212, 1.79, -4.671], [-1.553, 4.483, -4.676], [-3.108, 1.793, -4.681], [0.0, 1.793, -2.781], [-10.871, -0.897, -2.781], [-12.424, 1.793, -2.781], [-7.765, -0.897, -2.781], [-9.318, 1.793, -2.781], [-4.659, 4.483, -2.781], [-6.212, 1.793, -2.781], [-1.553, 4.483, -2.781], [-3.106, 1.793, -2.781], [-12.424, 0.0, -2.193], [-9.318, 0.0, -2.193], [-10.871, 2.69, -2.193], [-6.212, 0.0, -2.193], [-7.765, 2.69, -2.193], [-3.106, 0.0, -2.193], [-4.659, 2.69, -2.193], [0.0, 0.0, -2.193], [-1.553, 2.69, -2.193], [-12.424, 0.0, -0.294], [-9.318, 0.0, -0.294], [-10.871, 2.69, -0.294], [-6.212, 0.0, -0.294], [-7.765, 2.69, -0.294], [-3.106, 0.0, -0.294], [-4.659, 2.69, -0.294], [0.0, 0.0, -0.294], [-1.553, 2.69, -0.294], [0.0, 1.793, 0.294], [-10.871, -0.897, 0.294], [-12.424, 1.793, 0.294], [-7.765, -0.897, 0.294], [-9.318, 1.793, 0.294], [-4.659, 4.483, 0.294], [-6.212, 1.793, 0.294], [-1.553, 4.483, 0.294], [-3.106, 1.793, 0.294], [0.0, 1.793, 2.193], [-10.871, -0.897, 2.193], [-12.424, 1.793, 2.193], [-7.765, -0.897, 2.193], [-9.318, 1.793, 2.193], [-4.659, 4.483, 2.193], [-6.212, 1.793, 2.193], [-1.553, 4.483, 2.193], [-3.106, 1.793, 2.193], [-12.424, 0.0, 2.781], [-9.318, 0.0, 2.781], [-10.871, 2.69, 2.781], [-6.212, 0.0, 2.781], [-7.765, 2.69, 2.781], [-3.106, 0.0, 2.781], [-4.659, 2.69, 2.781], [0.0, 0.0, 2.781], [-1.553, 2.69, 2.781], [-12.423, -0.002, 4.68], [-9.316, 0.001, 4.684], [-10.867, 2.689, 4.68], [-6.212, 0.001, 4.687], [-7.764, 2.692, 4.683], [-3.108, 0.002, 4.683], [-4.66, 2.692, 4.683], [-0.001, -0.002, 4.68], [-1.556, 2.689, 4.68], [-0.003, 1.793, 5.261], [-10.868, -0.898, 5.266], [-12.421, 1.794, 5.261], [-7.765, -0.896, 5.275], [-9.315, 1.794, 5.272], [-4.659, 4.483, 5.275], [-6.212, 1.797, 5.271], [-1.556, 4.482, 5.266], [-3.109, 1.795, 5.272], [-0.006, 1.794, 7.162], [-12.418, 1.793, 7.162], [-10.866, -0.899, 7.17], [-1.556, 4.481, 7.17], [-6.211, 1.803, 7.177], [-9.313, 1.796, 7.18], [-3.11, 1.795, 7.18], [-7.765, -0.895, 7.185], [-4.658, 4.486, 7.185], [-12.425, -0.003, 7.734], [-13.975, 2.688, 7.733], [-6.212, 0.012, 7.757], [-10.868, 2.688, 7.757], [-1.556, 2.689, 7.756], [-9.321, 0.004, 7.762], [-3.102, 0.004, 7.762], [-7.762, 2.692, 7.775], [-4.661, 2.692, 7.775], [-12.428, -0.008, 9.638], [-13.972, 2.682, 9.638], [-6.212, 0.023, 9.668], [-10.877, 2.678, 9.68], [-1.548, 2.678, 9.678], [-9.33, -0.001, 9.683], [-3.094, -0.001, 9.684], [-7.758, 2.696, 9.703], [-4.666, 2.696, 9.703], [-12.429, 1.778, 10.274], [-7.758, -0.861, 10.28], [-13.973, -0.911, 10.271], [-1.529, 4.48, 10.287], [-4.667, -0.859, 10.279], [-10.896, -0.899, 10.287], [-9.318, 1.791, 10.346], [-3.107, 1.792, 10.346], [-6.212, 1.788, 10.355], [-7.935, 0.986, 12.482], [-4.494, 0.994, 12.482], [-12.859, -1.473, 12.519], [-13.554, 1.216, 12.516], [-1.662, 0.521, 12.524], [-10.77, 0.52, 12.525], [-10.194, 3.188, 12.546], [-2.239, 3.189, 12.552], [-7.549, 3.655, 12.642], [-4.885, 3.662, 12.641], [-11.826, 2.13, 14.711], [-6.215, 2.025, 14.678], [-0.609, 2.131, 14.714], [-3.385, -0.534, 14.721], [-9.047, -0.538, 14.72], [-6.216, -0.642, 14.927], [-3.422, 2.15, 14.99], [-9.01, 2.146, 14.984], [-0.62, 4.822, 15.044], [-11.816, -0.558, 15.041], [-10.404, -1.91, 17.037], [-7.603, 0.757, 16.998], [-2.029, 0.79, 17.046], [-13.21, 0.787, 17.054], [-4.821, 3.452, 17.022], [-13.204, -1.902, 17.056], [-10.403, 0.787, 17.038], [-4.823, 0.76, 17.002], [-2.027, 3.473, 17.048], [-7.604, 3.449, 17.017], [-11.806, -0.559, 19.199], [-9.002, 2.119, 19.183], [-3.424, 2.126, 19.199], [-0.629, 4.82, 19.213], [-6.211, -0.582, 19.182], [-11.805, 2.129, 19.199], [-9.002, -0.571, 19.182], [-3.425, -0.564, 19.199], [-0.631, 2.128, 19.212], [-6.211, 2.104, 19.186], [-10.406, -1.9, 21.34], [-7.602, 0.758, 21.356], [-2.034, 0.784, 21.382], [-13.203, 0.774, 21.363], [-4.818, 3.466, 21.356], [-13.209, -1.92, 21.369], [-10.398, 0.789, 21.336], [-4.811, 0.778, 21.376], [-2.029, 3.475, 21.367], [-7.608, 3.452, 21.351], [-11.768, -0.543, 23.377], [-9.044, 2.143, 23.373], [-3.422, 2.195, 23.428], [-0.653, 4.758, 23.42], [-6.186, -0.631, 23.414], [-11.823, 2.152, 23.66], [-8.987, -0.541, 23.656], [-3.42, -0.468, 23.721], [-0.566, 2.063, 23.648], [-6.273, 2.054, 23.647]]}, "structure_relaxed_in_r2scan": {"lattice_angstrom": [[0.0, 5.38, 0.0], [-13.977, -2.69, 0.0], [2.801, 1.228, 40.022]], "species": ["Pt", "Pt", "Pt", "Pt", "Pt", "Pt", "Pt", "Pt", "Pt", "Pt", "Pt", "Er", "Er", "Er", "Er", "Er", "N", "N", "N", "N", "N", "N", "N", "N", "N", "Al", "Al", "Al", "Al", "Al", "Al", "Al", "Al", "Al", "N", "N", "N", "N", "N", "N", "N", "N", "N", "Al", "Al", "Al", "Al", "Al", "Al", "Al", "Al", "Al", "N", "N", "N", "N", "N", "N", "N", "N", "N", "Al", "Al", "Al", "Al", "Al", "Al", "Al", "Al", "Al", "N", "N", "N", "N", "N", "N", "N", "N", "N", "Al", "Al", "Al", "Al", "Al", "Al", "Al", "Al", "Al", "N", "N", "N", "N", "N", "N", "N", "N", "N", "Al", "Al", "Al", "Al", "Al", "Al", "Al", "Al", "Al", "N", "N", "N", "N", "N", "N", "N", "N", "N", "Al", "Al", "Al", "Al", "Al", "Al", "Al", "Al", "Al", "N", "N", "N", "N", "N", "N", "N", "N", "N", "Al", "Al", "Al", "Al", "Al", "Al", "Al", "Al", "Al", "N", "N", "N", "N", "N", "N", "N", "N", "N", "Al", "Al", "Al", "Al", "Al", "Al", "Al", "Al", "Al", "N", "N", "N", "N", "N", "N", "N", "N", "N", "Al", "Al", "Al", "Al", "Al", "Al", "Al", "Al", "Al", "Pt", "Pt", "Pt", "Pt", "Pt", "Pt", "Pt", "Pt", "Pt", "Pt", "Er", "Er", "Er", "Er", "Er", "Pt", "Pt", "Pt", "Pt", "Pt", "Pt", "Pt", "Pt", "Pt", "Pt", "Pt", "Pt", "Pt", "Pt", "Pt", "Pt", "Pt", "Pt", "Pt", "Pt", "Er", "Er", "Er", "Er", "Er", "Pt", "Pt", "Pt", "Pt", "Pt", "Pt", "Pt", "Pt", "Pt", "Pt", "Pt", "Pt", "Pt", "Pt", "Pt", "Er", "Er", "Er", "Er", "Er"], "cartesian_positions_angstrom": [[-4.86, 2.087, -14.43], [-7.578, 2.086, -14.425], [-4.192, -0.708, -14.16], [-10.23, 2.731, -14.248], [-2.208, 2.727, -14.242], [-12.877, 2.015, -14.284], [-8.248, -0.71, -14.168], [-13.531, -0.676, -14.282], [-1.529, 0.05, -14.157], [-10.906, 0.052, -14.16], [-6.221, 0.59, -12.578], [-3.371, 1.118, -12.216], [-9.069, 1.118, -12.217], [-0.438, 3.659, -12.13], [-11.996, -1.721, -12.127], [-6.216, 3.335, -12.114], [-13.941, 2.617, -10.383], [-12.459, -0.074, -10.381], [-6.212, -0.08, -10.348], [-4.656, 2.676, -10.33], [-7.768, 2.677, -10.328], [-10.867, 2.715, -10.293], [-1.557, 2.716, -10.291], [-3.089, 0.086, -10.193], [-9.335, 0.086, -10.192], [-12.397, 1.725, -9.705], [-6.212, 1.718, -9.703], [-0.027, 1.726, -9.704], [-4.613, 4.482, -9.707], [-7.811, -0.896, -9.706], [-10.847, -0.857, -9.637], [-1.577, 4.524, -9.637], [-3.1, 1.874, -9.561], [-9.324, 1.874, -9.56], [-12.42, 1.773, -7.792], [-0.004, 1.773, -7.792], [-6.212, 1.779, -7.791], [-4.662, -0.897, -7.786], [-7.762, -0.896, -7.786], [-10.878, -0.892, -7.752], [-1.546, 4.488, -7.752], [-3.106, 1.819, -7.706], [-9.318, 1.819, -7.705], [-6.212, -0.006, -7.182], [-12.435, -0.009, -7.175], [-13.966, 2.68, -7.174], [-3.113, 0.002, -7.174], [-9.311, 0.002, -7.174], [-4.678, 2.7, -7.167], [-7.746, 2.7, -7.167], [-1.536, 2.694, -7.158], [-10.888, 2.694, -7.157], [-12.429, -0.001, -5.278], [-9.316, -0.002, -5.275], [-10.879, 2.691, -5.267], [-6.212, 0.002, -5.281], [-7.758, 2.693, -5.271], [-3.108, -0.002, -5.275], [-4.666, 2.693, -5.271], [0.005, -0.001, -5.278], [-1.544, 2.691, -5.267], [0.002, 1.79, -4.673], [-10.872, -0.894, -4.679], [-12.426, 1.79, -4.673], [-7.763, -0.895, -4.677], [-9.317, 1.795, -4.684], [-4.661, 4.485, -4.677], [-6.212, 1.792, -4.675], [-1.552, 4.485, -4.679], [-3.107, 1.795, -4.684], [0.0, 1.793, -2.781], [-10.871, -0.897, -2.781], [-12.424, 1.793, -2.781], [-7.765, -0.897, -2.781], [-9.318, 1.793, -2.781], [-4.659, 4.483, -2.781], [-6.212, 1.793, -2.781], [-1.553, 4.483, -2.781], [-3.106, 1.793, -2.781], [-12.424, 0.0, -2.193], [-9.318, 0.0, -2.193], [-10.871, 2.69, -2.193], [-6.212, 0.0, -2.193], [-7.765, 2.69, -2.193], [-3.106, 0.0, -2.193], [-4.659, 2.69, -2.193], [0.0, 0.0, -2.193], [-1.553, 2.69, -2.193], [-12.424, 0.0, -0.294], [-9.318, 0.0, -0.294], [-10.871, 2.69, -0.294], [-6.212, 0.0, -0.294], [-7.765, 2.69, -0.294], [-3.106, 0.0, -0.294], [-4.659, 2.69, -0.294], [0.0, 0.0, -0.294], [-1.553, 2.69, -0.294], [0.0, 1.793, 0.294], [-10.871, -0.897, 0.294], [-12.424, 1.793, 0.294], [-7.765, -0.897, 0.294], [-9.318, 1.793, 0.294], [-4.659, 4.483, 0.294], [-6.212, 1.793, 0.294], [-1.553, 4.483, 0.294], [-3.106, 1.793, 0.294], [0.0, 1.793, 2.193], [-10.871, -0.897, 2.193], [-12.424, 1.793, 2.193], [-7.765, -0.897, 2.193], [-9.318, 1.793, 2.193], [-4.659, 4.483, 2.193], [-6.212, 1.793, 2.193], [-1.553, 4.483, 2.193], [-3.106, 1.793, 2.193], [-12.424, 0.0, 2.781], [-9.318, 0.0, 2.781], [-10.871, 2.69, 2.781], [-6.212, 0.0, 2.781], [-7.765, 2.69, 2.781], [-3.106, 0.0, 2.781], [-4.659, 2.69, 2.781], [0.0, 0.0, 2.781], [-1.553, 2.69, 2.781], [-12.422, -0.006, 4.679], [-9.314, -0.001, 4.685], [-10.865, 2.685, 4.678], [-6.212, -0.001, 4.686], [-7.763, 2.689, 4.683], [-3.11, -0.001, 4.684], [-4.661, 2.689, 4.683], [-0.001, -0.006, 4.678], [-1.558, 2.685, 4.677], [-0.004, 1.79, 5.262], [-10.866, -0.903, 5.269], [-12.419, 1.79, 5.262], [-7.763, -0.9, 5.282], [-9.312, 1.792, 5.28], [-4.662, 4.479, 5.281], [-6.212, 1.794, 5.281], [-1.557, 4.477, 5.267], [-3.111, 1.792, 5.278], [-0.008, 1.787, 7.157], [-12.414, 1.787, 7.157], [-10.866, -0.909, 7.168], [-1.557, 4.471, 7.165], [-6.212, 1.794, 7.184], [-9.31, 1.791, 7.186], [-3.114, 1.791, 7.183], [-7.762, -0.903, 7.189], [-4.662, 4.477, 7.186], [-12.425, -0.01, 7.732], [-13.974, 2.679, 7.733], [-6.212, 0.005, 7.776], [-10.867, 2.68, 7.769], [-1.557, 2.681, 7.765], [-9.319, -0.005, 7.767], [-3.104, -0.006, 7.763], [-7.759, 2.685, 7.796], [-4.665, 2.685, 7.793], [-12.43, -0.021, 9.616], [-13.97, 2.669, 9.618], [-6.211, 0.012, 9.676], [-10.88, 2.668, 9.688], [-1.544, 2.67, 9.681], [-9.329, -0.017, 9.668], [-3.094, -0.018, 9.662], [-7.758, 2.687, 9.717], [-4.665, 2.687, 9.712], [-12.438, 1.756, 10.274], [-7.761, -0.863, 10.296], [-13.965, -0.931, 10.266], [-1.53, 4.481, 10.283], [-4.66, -0.864, 10.292], [-10.895, -0.899, 10.283], [-9.32, 1.769, 10.35], [-3.101, 1.768, 10.339], [-6.21, 1.773, 10.39], [-8.025, 0.956, 12.502], [-4.386, 0.975, 12.504], [-12.905, -1.406, 12.531], [-13.522, 1.279, 12.532], [-1.594, 0.48, 12.53], [-10.844, 0.502, 12.525], [-10.26, 3.168, 12.558], [-2.188, 3.14, 12.55], [-7.598, 3.626, 12.645], [-4.84, 3.642, 12.641], [-11.823, 2.136, 14.779], [-6.214, 2.116, 14.708], [-0.615, 2.142, 14.779], [-3.381, -0.533, 14.756], [-9.051, -0.534, 14.752], [-6.216, -0.537, 14.736], [-3.42, 2.157, 14.884], [-9.011, 2.153, 14.868], [-0.62, 4.828, 14.986], [-11.817, -0.558, 14.973], [-10.397, -1.894, 16.999], [-7.601, 0.803, 16.937], [-2.033, 0.808, 17.008], [-13.206, 0.79, 17.026], [-4.832, 3.502, 16.957], [-13.207, -1.897, 17.026], [-10.398, 0.805, 16.993], [-4.828, 0.808, 16.942], [-2.034, 3.487, 17.008], [-7.597, 3.498, 16.948], [-11.804, -0.549, 19.153], [-8.996, 2.143, 19.123], [-3.43, 2.154, 19.14], [-0.631, 4.833, 19.163], [-6.212, -0.536, 19.116], [-11.802, 2.141, 19.151], [-8.996, -0.546, 19.123], [-3.432, -0.534, 19.139], [-0.635, 2.143, 19.168], [-6.209, 2.152, 19.121], [-10.406, -1.883, 21.274], [-7.593, 0.79, 21.283], [-2.038, 0.806, 21.324], [-13.197, 0.787, 21.302], [-4.82, 3.503, 21.279], [-13.216, -1.908, 21.308], [-10.392, 0.806, 21.274], [-4.811, 0.813, 21.31], [-2.031, 3.499, 21.293], [-7.611, 3.483, 21.281], [-11.755, -0.528, 23.336], [-9.05, 2.166, 23.33], [-3.423, 2.264, 23.372], [-0.67, 4.742, 23.377], [-6.169, -0.633, 23.363], [-11.837, 2.172, 23.518], [-8.968, -0.512, 23.509], [-3.423, -0.383, 23.649], [-0.567, 2.051, 23.537], [-6.271, 2.056, 23.53]]}}], "notes_on_the_results": {"notes": ["the search could add or remove atoms at the chemical potentials given, as if from a reservoir, and the interface energy includes what that gained; had the two crystals been their only source, with pure elements left over, the same cells would give 2.18 J/m², or less if those elements reacted in turn"]}, "run_times": ["structure search with the learned potential PET-MAD, 3 runs (74 to 238 atoms): 377 to 1,609 s each on 16 vCPUs (AMD EPYC).", "r²SCAN relaxation in our DFT code, 2 runs (195 to 238 atoms): 609 to 835 s each on 16 vCPUs (Intel Xeon).", "r²SCAN single point in our DFT code (195 atoms): 1,430 s on 16 vCPUs (Intel Xeon).", "r²SCAN single point in our DFT code (238 atoms): 898 s on 16 vCPUs (Intel Xeon)."]}